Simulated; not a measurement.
{"formula": "AgZn2F5", "space_group": "Cmcm", "property": "quasiparticle band gap", "method": {"name": "G₀W₀ from r²SCAN with the DFT code's correction for the incomplete basis and the self-energy's off-diagonal terms, without phonons or spin–orbit coupling, but for the values that name the coupling", "program": "The DFT code, with the basis correction and the off-diagonal terms from", "known_error": "In our tests on 29 compounds of Ag, G₀W₀ from r²SCAN with the basis correction and the self-energy's diagonal alone missed 16 measured band gaps by 0.2 eV on average (by 7% in the median) and by 0.4 at worst, and was too wide in 4 and too narrow in 12. It lay from 0.27 eV below to 0.70 eV above the 13 measured optical gaps, which excitons can lower, and differed from them by 9% in the median. Spin–orbit coupling was included in those tests. This record also has the off-diagonal terms, which usually narrow the gaps of Zn's oxides. With them, we have no test against measurement on like compounds."}, "notes": ["For the gap with spin–orbit coupling, each band edge is moved as the coupling moves it in r²SCAN.", "Excitons absorb light below this gap: in our calculations on halides by 0.1 eV in a network with a narrow gap, as in PbI₂, and by 0.5 to 2.3 eV where the gap is wide or the complexes are separate, as in NaCl, LiF and Cs₂TiBr₆.", "Coordinates of k are in the reciprocal axes of the conventional cell."], "caution": "Some of these results are doubtful; see the notes after them.", "structure": {"cell": {"a": 3.978, "b": 10.273, "c": 10.075}, "sites": [["Ag", "4c", 0, 0.0649, 0.25], ["Zn", "8f", 0, 0.3576, 0.061], ["F", "4c", 0, 0.3036, 0.25], ["F", "8f", 0, 0.1742, 0.5335], ["F", "8f", 0, 0.4533, 0.6162]], "relaxed_in": "r²SCAN", "starting_structure": "a calculated one from the Alexandria database"}, "values": {"band_gap_eV": 5.34, "gap_type": "direct, or nearly so", "valence_top_at": "Γ", "conduction_bottom_at": "Γ", "least_direct_gap_eV": 5.34, "numerical_error_eV": 0.4, "quasiparticle_weight_at_valence_top": 0.8, "quasiparticle_weight_at_conduction_bottom": 0.86, "gap_between_the_same_states_in_r²SCAN_eV": 1.88, "gap_between_the_same_states_with_bare_exchange_eV": 12.8, "band_gap_with_spin_orbit_eV": 5.29, "least_direct_gap_with_spin_orbit_eV": 5.29}, "ground_state": {"method": "r²SCAN", "program": "dft", "energy_above_hull_meV_per_atom": 34, "band_gap_eV": 1.88, "magnetic_order": "none"}, "notes_on_the_results": {"notes": ["Other k-points, in another valley or along a flat band, lie so near an edge in energy that whether the gap is direct is too close to tell. Taken at face value, the valence band is about as high at the zone-boundary point k = (0, 1, 0) as at Γ.", "On 24 k-points, with the screening and the empty bands cut off at 100 eV, G₀W₀'s gap is an unconverged 4.39 eV between the two states that form the edges with the basis correction, but before the bands mix. Extrapolating the mesh, from 12 and 24 points, changes that by −0.02 eV. The DFT code's own correction for the incomplete basis, taken from two further runs on that finer mesh, one without it and one with it and with the program's own choice of bands and screening cutoff, changes it by +1.00 eV. The self-energy's off-diagonal terms, which let the bands mix, are from one more run on that mesh, and change the gap by −0.03 eV. The numerical error is about ±0.40 eV, mostly from the basis. The basis's share of that error isn't measured for this crystal, but is taken as 40% of the correction, and at least 0.25 eV. That of the mixing isn't estimated, and is left out.", "G₀W₀ more than doubles r²SCAN's gap, so it depends more than usual on that start. In our tests on 14 such crystals (with an extrapolated basis), a start from HSE06 gave 0.1 to 1.3 eV more, with a median of 0.45.", "Where r²SCAN mixes Zn's filled 3d levels into the valence top, the off-diagonal terms can undo part of that and raise the top, though no second code has checked by how much.", "The weights Z, the gaps between the same states and any remark on the bands' order are for the states before they mix.", "The compact d levels of Ag and Zn converge very slowly with the basis in GW, so where they form a band edge, the gap rests on the DFT code's correction for that basis, and may be off by a few tenths of an eV. Its accuracy isn't established for Zn, where the error may be larger.", "The quasiparticle equation is linearised, but for the off-diagonal terms' effect, which is the difference between its roots with and without them. The weights Z are from the runs without the basis correction.", "The DFT code gives the quasiparticle levels and their correction for the basis, and our own scripts extrapolate them in k-points and interpolate them onto a denser mesh of k-points."]}, "run_times": {"this_property": ["G₀W₀@r²SCAN quasiparticle energies with their ground state, 2 runs (16 atoms, 545 bands, 100 eV screening cutoff): 26 s (12 k-points) and 61 s (24 k-points) on 4 vCPUs (Intel Xeon).", "r²SCAN single point with band energies (16 atoms, 48 k-points, bands at 9 k-points): 10 s on 4 vCPUs (Intel Xeon).", "G₀W₀@r²SCAN quasiparticle energies without the basis correction, with their ground state (16 atoms, 24 k-points, 545 bands, 100 eV screening cutoff): 2.6 min on 4 vCPUs (Intel Xeon).", "G₀W₀@r²SCAN quasiparticle energies with the basis correction, with their ground state (16 atoms, 24 k-points, 365 bands, 101 eV screening cutoff): 1.9 min on 4 vCPUs (Intel Xeon).", "G₀W₀@r²SCAN quasiparticle energies with the basis correction and off-diagonal terms, with their ground state (16 atoms, 24 k-points, 365 bands, 101 eV screening cutoff): 1.7 min on 4 vCPUs (Intel Xeon).", "r²SCAN+SOC single point with band energies (16 atoms, 48 k-points, with a search for the band edges over many further k-points): 20 s on 16 vCPUs (Intel Xeon).", "Together these used 36 vCPU-minutes."]}}